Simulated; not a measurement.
{"formula": "Cu3TaTe2Se2", "space_group": "Cmm2", "property": "Seebeck coefficient against doping and temperature", "of": {"carriers": "holes"}, "method": {"name": "Boltzmann equation at a constant relaxation time, on r²SCAN's bands with spin–orbit coupling and without rVV10", "program": "The DFT code and BoltzTraP2 26.3.1", "known_error": "In our only tests with gaps over 1 eV in r²SCAN, on three oxides and TiCoSb, whose gaps reach 2.2 eV, it fell short of all 14 measured coefficients, typically by a third."}, "notes": ["BoltzTraP2 interpolated the bands from 279 k-points that symmetry leaves distinct, and misses further points near the edges by about 1 meV.", "Each mass is that of one parabolic band with as many holes and the same conductivity or Seebeck coefficient.", "The values without an axis are for grains of all orientations side by side.", "While one sign of carrier conducts, the coefficient depends on how the relaxation time changes with energy, and not on its length. The second set of values has scattering in proportion to the density of states, which in doped crystals missed measurements by more, nearly always falling short, and sometimes had the wrong sign.", "Doping only moves the Fermi level in the static crystal's bands, which is crude at 10²¹ per cm³. Phonon drag and polarons are left out, and whether the crystal can be so doped or so heated isn't calculated.", "The remaining notes are on the crystal's structure and ground state.", "r²SCAN+rVV10 puts Cu's and Ag's filled d levels too high, so such a compound's gap is typically 0.6 to 1.1 eV too narrow, and can close."], "structure": {"cell": {"a": 8.081, "b": 8.254, "c": 5.738}, "sites": [["Cu", "2a", 0, 0, 0], ["Cu", "4c", 0.25, 0.25, 0.4886], ["Ta", "2a", 0, 0, 0.495], ["Te", "4d", 0.2685, 0, 0.7599], ["Se", "4e", 0, 0.2414, 0.2489]], "relaxed_in": "r²SCAN+rVV10", "starting_structure": "a calculated one from the Materials Project"}, "values": {"net_doping_per_cm3": [1e+18, 1e+19, 1e+20, 1e+21], "seebeck_coefficient_microvolt_per_K": {"300 K": [399, 210, 80, 54], "600 K": [519, 326, 170, 102], "900 K": [621, 429, 254, 141]}, "seebeck_coefficient_with_scattering_by_density_of_states_microvolt_per_K": {"300 K": [341, 154, 20, -21], "600 K": [431, 237, 68, -16], "900 K": [502, 306, 124, 3]}, "seebeck_coefficient_by_axis_microvolt_per_K": {"a": {"300 K": [400, 211, 77, 39], "600 K": [512, 318, 156, 79], "900 K": [601, 409, 231, 119]}, "b": {"300 K": [402, 214, 91, 66], "600 K": [538, 346, 194, 117], "900 K": [649, 457, 281, 154]}, "c": {"300 K": [393, 204, 73, 56], "600 K": [510, 317, 162, 106], "900 K": [614, 423, 250, 147]}}, "conductivity_over_relaxation_time_1e18_per_ohm_m_s": {"300 K": [0.054, 0.52, 4.2, 28], "600 K": [0.044, 0.43, 3.8, 25], "900 K": [0.034, 0.33, 3.1, 21]}, "conductivity_over_relaxation_time_by_axis_1e18_per_ohm_m_s": {"a": {"300 K": [0.069, 0.68, 5.5, 28], "600 K": [0.056, 0.55, 4.7, 25], "900 K": [0.041, 0.4, 3.5, 21]}, "b": {"300 K": [0.044, 0.44, 3.7, 35], "600 K": [0.04, 0.39, 3.7, 31], "900 K": [0.034, 0.34, 3.2, 26]}, "c": {"300 K": [0.047, 0.46, 3.4, 21], "600 K": [0.037, 0.36, 3.0, 19], "900 K": [0.027, 0.27, 2.4, 16]}}, "undoped_seebeck_coefficient_microvolt_per_K": {"900 K": 238}, "undoped_seebeck_coefficient_with_scattering_by_density_of_states_microvolt_per_K": {"900 K": 631}, "undoped_seebeck_coefficient_by_axis_microvolt_per_K": {"a": {"900 K": 264}, "b": {"900 K": 248}, "c": {"900 K": 187}}, "undoped_conductivity_over_relaxation_time_1e18_per_ohm_m_s": {"900 K": 0.003}, "undoped_conductivity_over_relaxation_time_by_axis_1e18_per_ohm_m_s": {"a": {"900 K": 0.0035}, "b": {"900 K": 0.0031}, "c": {"900 K": 0.0025}}, "undoped_carriers_of_each_sign_per_cm3": {"900 K": 5.9e+16}, "fermi_level_below_the_valence_band_top_eV": {"300 K": [-0.06, 0.01, 0.13, 0.36], "600 K": [-0.18, -0.05, 0.1, 0.32], "900 K": [-0.34, -0.16, 0.03, 0.28]}, "conductivity_mass_in_electron_masses": {"300 K": [0.53, 0.54, 0.67, 1.0], "600 K": [0.64, 0.65, 0.75, 1.1], "900 K": [0.83, 0.84, 0.92, 1.3]}, "seebeck_mass_in_electron_masses": {"300 K": [0.48, 0.48, 0.6, 1.8], "600 K": [0.61, 0.63, 0.79, 1.8], "900 K": [0.92, 0.94, 1.1, 1.9]}, "highest_power_factor_over_relaxation_time_1e10_W_per_m_K2_s": {"300 K": 8.3, "600 K": 26, "900 K": 42}, "doping_at_that_power_factor_per_cm3": {"300 K": 1e+21, "600 K": 1e+21, "900 K": 1e+21}, "seebeck_coefficient_at_that_power_factor_microvolt_per_K": {"300 K": 54, "600 K": 102, "900 K": 141}, "with_a_coefficient_of_at_least_100_microvolt_per_K": {"highest_power_factor_over_relaxation_time_1e10_W_per_m_K2_s": {"300 K": 2.6}, "doping_at_that_power_factor_per_cm3": {"300 K": 3e+19}, "seebeck_coefficient_at_that_power_factor_microvolt_per_K": {"300 K": 126}}, "gap_of_these_bands_eV": 1.26}, "ground_state": {"method": "r²SCAN+rVV10", "program": "dft", "energy_above_hull_meV_per_atom": 2, "magnetic_order": "none"}, "notes_on_the_results": {"notes": ["The bands have a gap of 1.26 eV, against a gap of 1.33 eV without spin–orbit coupling.", "Within 0.3 eV of their top, the valence bands have maxima at the zone-boundary point k = (0, 1, 0.5) (one valley) and at the zone-boundary point k = (0, 1, 0.5) (one valley, 0.18 eV lower). Here k is in the reciprocal axes of the conventional cell. Valleys with a barrier of under 15 meV between them count as one.", "The undoped values hang on the gap, and the coefficient above all on the assumption that electrons and holes have the same relaxation time. At 900 K they hold only for a perfect crystal, since a real one's defects can outnumber so few carriers. At 300 and 600 K the gap is too wide for the sums to give them.", "The highest power factor is sought among the dopings of 10¹⁷ to 10²¹ per cm³ that give the coefficient the carriers' own sign, and leave the Fermi level within 0.5 eV of the gap. At 300, 600 and 900 K it is still rising at one of those limits. At 300 K its coefficient is under 100 μV/K in size, so the carriers' own conduction of heat would leave a poor thermoelectric."]}, "run_times": {"this_property": ["r²SCAN single point, 2 runs (8 atoms): 10 s (48 k-points) and 27 s (200 k-points) on 4 vCPUs (AMD EPYC).", "r²SCAN single point with band energies, 2 runs (8 atoms, 48 k-points): 15 s (bands at 17 k-points) and 26 s (bands at 77 k-points) on 4 vCPUs (AMD EPYC).", "r²SCAN+SOC single point with band energies, 3 runs (8 atoms, 48 k-points): from 47 s (bands at 75 k-points) to 88 s (bands at 199 k-points) on 16 vCPUs (Intel Xeon), summing to 3.1 min.", "BoltzTraP2, band interpolation and Boltzmann transport (8 atoms, 16 bands, 279 irreducible k-points): 8 s on 4 vCPUs (AMD EPYC).", "BoltzTraP2, band interpolation and search for valleys (8 atoms, 16 bands, 279 irreducible k-points): 3 s on 4 vCPUs (AMD EPYC).", "Together these used 55 vCPU-minutes."]}}